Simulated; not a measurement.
{"formula": "Sr3Mo2N6", "space_group": "Imm2", "property": "band gap under pressure", "method": {"name": "r²SCAN, from cells of slightly less and more volume with the shape and atoms relaxed, at 0 K", "program": "dft", "known_error": "In our tests of r²SCAN on nine mostly stiff crystals without moments, the gap's dE/d ln V was on average 1.0 eV from the measured one and its dE/dP 7 meV per GPa, though a soft crystal's error per GPa can be many times that."}, "notes": ["The remaining notes are on the crystal's structure and ground state.", "The gap in r²SCAN is typically 20 to 30% too narrow, by our tests."], "caution": "Some of these results are doubtful; see the notes after them.", "values": {"gap_slope_with_pressure_meV_per_GPa": null, "gap_slope_with_log_volume_eV": null, "least_direct_gap_slope_with_log_volume_eV": null, "hydrostatic_bulk_modulus_GPa": 37.1}, "structure": {"cell": {"a": 3.575, "b": 20.623, "c": 4.77}, "sites": [["Sr", "2a", 0, 0, 0], ["Sr", "4d", 0, 0.1836, 0.0738], ["Mo", "4d", 0, 0.3939, 0.0537], ["N", "4d", 0, 0.0765, 0.439], ["N", "4d", 0, 0.3074, 0.9941], ["N", "4d", 0, 0.4054, 0.4257]], "relaxed_in": "r²SCAN", "starting_structure": "a guess, made by putting other elements into another crystal's structure, and relaxing or resizing it with learned potentials"}, "ground_state": {"method": "r²SCAN", "program": "dft", "energy_above_hull_meV_per_atom": 0, "band_gap_eV": 1.43, "magnetic_order": "none"}, "notes_on_the_results": {"notes": ["With 2% less and more volume (steps of 0.02 in ln V), and the shape and atoms relaxed, the pressure changes by +0.57 and −0.91 GPa, which is a bulk modulus of 37.1 GPa. Each 1% of volume changes a by −0.37%, b by −0.30% and c by 1.67%.", "The r²SCAN gap changes by −120 meV when squeezed and by +55 meV when stretched. Those make no single slope. The squeezed side alone gives a dE/d ln V of 5.98 eV and the stretched side 2.74, and neither counts as a result.", "The least direct gap changes by −296 meV when squeezed and by −31 meV when stretched. Those make no single slope. The squeezed side alone gives a dE/d ln V of 14.81 eV and the stretched side −1.54, and neither counts as a result.", "Its elastic constants give a hydrostatic bulk modulus of 34.2 GPa instead, so the modulus and any slopes are rough.", "The remaining notes are on the crystal's structure and ground state.", "The crystal's relaxation moved far from the starting structure.", "The crystal's relaxation began in space group C2 with 11 atoms in the primitive cell, and ended within 0.03 Å of the higher symmetry of space group Imm2."]}, "run_times": {"this_property": ["r²SCAN relaxation in a fixed cell, 6 runs (11 atoms, 336 k-points): from 12 s (1 step) to 33 s (6 steps) on 16 vCPUs (AMD EPYC), summing to 2.1 min.", "r²SCAN single point with band energies, 3 runs (11 atoms, 64 k-points): from 15 s to 16 s (both of those: bands at 40 k-points) on 4 vCPUs (AMD EPYC), summing to 47 s.", "Together these used 37 vCPU-minutes."]}}